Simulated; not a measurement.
{"formula": "SiC", "crystal": "4H-SiC", "space_group": "P6_3mc", "property": "how much a point defect lowers the lattice thermal conductivity", "of": {"defect": "Cu on Si's site", "site": "2b (0.3333, 0.6667, 0.25)", "charge": 0, "unpaired_electrons": 3, "guest's_distance_from_that_site_in_r²SCAN_Å": 0.01, "masses_amu": {"Cu": 63.5, "Si": 28.1}, "1e20_per_cm3_as_percent_of_the_atoms": 0.1}, "series": ["Defects on Si's site in 4H-SiC, at a charge of 0, as scatterers of heat", "Cu on Si's site in 4H-SiC, at each charge, as a scatterer of heat", "Cu on Si's site in different crystals, at a charge of 0, as a scatterer of heat"], "method": {"programs": "VASP 6.6.1 for the forces, phono3py 4.13 for three-phonon scattering and the Boltzmann equation, FourPhonon 1.3 for four-phonon scattering, and our own scripts for the sum over the three lowest branches, isotope scattering (by Tamura's formula), relaxations, force constants and T-matrix", "steps": ["The defect's spin and starting structure were taken from a separate search of ours in VASP, among several structures. By that search's energies in r²SCAN, set against HSE06's band edges, this is its stable charge for Fermi levels from 0 to 1.52 eV above the valence-band top, in a gap of 3.14 eV.", "It was relaxed in r²SCAN in supercells of 72 and 256 sites, and from r²SCAN's structure in HSE06 and in PBEsol in 72, each at that method's own lattice constants, with its spin held. Since one k-point can distort a defect in the small supercell, r²SCAN relaxed it there with 3 symmetric ones, and the force that one alone then leaves was taken out of the other two methods' relaxations. Its distances and stretching constants are given for the large supercell in r²SCAN, and for the small one in the other two. ", "In each of those, force constants were calculated for the guest and its first neighbours, and for any far-moved or spin-bearing atoms and their neighbours, by moves of ±0.02 Å, with symmetry used for equivalent atoms. In r²SCAN's small supercell that was done for the nearest 17 atoms, out to about the second neighbours, and every method takes the outer ones' part from there. HSE06 and PBEsol take the change from the small supercell to the large one from r²SCAN. Further out, to about 8 Å, the change in the force constants comes from the defect's strain and the pure crystal's third-order constants.", "Each phonon's rate of scattering is the T-matrix's, which holds to all orders for one defect in an endless crystal (after Mingo and others, 2010). It's averaged over the defect's orientations, multiplied by the concentration, and added to the phonon's other rates. A rate that is given for a frequency is a weighted mean over the phonons within about 12% of it, each scaled to it as the fourth power (or within about 20% and as the square, for the pure crystal's). So near a sharp resonance it can be far from the rate at that very frequency. Mass and bonds interfere, so their separate parts don't add up to the whole. A resonance here is a frequency at which one scattering channel's phase shift rises through an odd multiple of π/2, where that channel scatters as strongly as it can. It may be sharp or very broad, and is counted only if the shift goes on by at least 0.1π before it falls back. The shifts are found with the crystal's spectrum smoothed over about 0.2% of its highest frequency, so a resonance that needs a sharper feature of that spectrum, such as a flat band's edge, isn't counted. In 200 tests on coarser grids of frequencies and wavevectors, 96% gave the same result within 3%. In the others the lowest resonance moved by up to 60%, or was found on only one grid.", "The pure crystal was relaxed in each method, at 0 K and with no thermal expansion. HSE06's was relaxed in r²SCAN with the hybrid's change in the forces and stress added, as found in a supercell of 72 atoms.", "Its harmonic force constants come from moving each atom by ±0.02 Å, in r²SCAN in a supercell of 256 atoms. HSE06's and PBEsol's are those, plus the method's own difference from r²SCAN in 72 atoms. Each supercell has one k-point, away from Γ, and a cutoff of 420 eV. The dipoles' long-range part has VASP's Born charges in PBEsol, and the electronic permittivity in r²SCAN from our DFT code. It's multiplied by 1.02 in HSE06 and 0.92 in PBEsol, as fitted to their distant force constants.", "Its third- and fourth-order constants were fitted to the forces in small, randomly shaken supercells, in r²SCAN and in PBEsol. HSE06 has no fit of its own. It takes r²SCAN's, with the third order multiplied by 1.03, the ratio of the two methods' cubic forces in one shaken supercell.", "The conductivity is the lattice's alone, with three-phonon, four-phonon and natural isotope scattering, and is a mean over directions unless one is named. Relaxation times were summed over a mesh of 3,703 wavevectors, except in the three lowest branches, which our own script summed over 6,000 distinct ones that crowd towards Γ. There the three- and four-phonon rates are interpolated, with the three-phonon ones near Γ calculated on meshes two and four times as fine. For longer waves than were calculated, both are taken to fall as the square of the frequency. What the full solution of the Boltzmann equation adds to the relaxation times' result was taken from a mesh of 1,125 wavevectors, and the tunnelling between branches was added."], "known_error": "This method missed our pass mark against measurements at 300 K. For 11 impurities that give few free carriers, r²SCAN's added thermal resistivity is typically off by a factor of 1.6, either way, where the mark was 1.5. The worst three are off by 2.5 to 3, and the conductivity itself typically by 22%. Of 21 pairs of their samples that differ clearly, 15 are in the right order. A twelfth impurity gave no result. The change in the force constants is cut off beyond the nearest atoms, in every method alike. Against r²SCAN's own forces for a frozen sound wave, on ten dopants, that put the bonds' part of the scattering off by about 10% in the middle of the acoustic band, and by a typical factor of 1.5 (2.7 at worst) at the lowest frequencies tested, either way. Against published calculations of 12 defects, r²SCAN's added resistivity is within 40% for nine. For three shallow dopants it's about two to four times smaller than theirs, which we haven't explained."}, "results": {"r²SCAN": {"mean_conductivity_at_300_K_W_per_m_K": {"pure": 412, "1e17 per cm³": 410, "1e18 per cm³": 395, "1e19 per cm³": 326, "1e20 per cm³": 185, "1e21 per cm³": 74.3}, "defects_per_cm3_that_lower_it_by": {"a tenth": 3.1e+18, "half": 7.2e+19}, "with_1e20_defects_per_cm3": {"fall_at_300_K_percent": 55, "added_thermal_resistivity_at_300_K_m_K_per_kW": 3.0, "conductivity_at_300_K_with_part_of_the_scattering_W_per_m_K": {"the change of mass alone": 240, "the change of the bonds alone": 258}, "other_conductivities_W_per_m_K": {"across c, at 300 K": {"pure": 438, "with_defects": 190}, "along c, at 300 K": {"pure": 360, "with_defects": 177}, "at 200 K": {"pure": 898, "with_defects": 319}, "at 400 K": {"pure": 260, "with_defects": 135}, "at 600 K": {"pure": 150, "with_defects": 91.8}, "with boundaries that limit free paths to 20 nm, at 300 K": {"pure": 32.1, "with_defects": 24.8}, "with boundaries that limit free paths to 100 nm, at 300 K": {"pure": 93.8, "with_defects": 52.3}, "with boundaries that limit free paths to 1000 nm, at 300 K": {"pure": 233, "with_defects": 92.4}}, "below_which_half_of_the_heat_is_carried_by_relaxation_times_at_300_K": {"frequency_THz": {"pure": 5.1}, "free_path_nm": {"pure": 700}}, "mean_scattering_rates_of_phonons_at_300_K_per_ns": {"2 THz": {"by_the_defects": 0.29, "by_their_mass_alone": 0.13, "by_their_bonds_alone": 0.12, "in_the_pure_crystal": 1.9}, "3 THz": {"by_the_defects": 2.2, "by_their_mass_alone": 0.76, "by_their_bonds_alone": 0.6, "in_the_pure_crystal": 6.6}, "4 THz": {"by_the_defects": 19, "by_their_mass_alone": 3.2, "by_their_bonds_alone": 2.0, "in_the_pure_crystal": 6.6}, "6 THz": {"by_the_defects": 190, "by_their_mass_alone": 48, "by_their_bonds_alone": 19, "in_the_pure_crystal": 22}, "8 THz": {"by_the_defects": 70, "by_their_mass_alone": 130, "by_their_bonds_alone": 140, "in_the_pure_crystal": 30}, "12 THz": {"by_the_defects": 100, "by_their_mass_alone": 52, "by_their_bonds_alone": 90, "in_the_pure_crystal": 100}}}, "lowest_resonance": {"frequency_THz": 5.3}, "the_guest's_neighbours": [{"to": "3 C", "distance_Å": 2.0, "stretching_constant_eV_per_Å2": 4.4}, {"to": "1 C", "distance_Å": 2.01, "stretching_constant_eV_per_Å2": 4.0}], "Si's_neighbours_in_the_pure_crystal": [{"to": "4 C", "distance_Å": 1.89, "stretching_constant_eV_per_Å2": 10.0}], "principal_stiffnesses_against_moving_that_atom_alone_eV_per_Å2": {"Cu": [10.3, 10.8, 10.8], "Si in the pure crystal": [25.7, 26.5, 26.5]}}, "HSE06": {"mean_conductivity_at_300_K_W_per_m_K": {"pure": 454, "1e17 per cm³": 451, "1e18 per cm³": 430, "1e19 per cm³": 347, "1e20 per cm³": 191, "1e21 per cm³": 75.1}, "defects_per_cm3_that_lower_it_by": {"a tenth": 2.4e+18, "half": 6e+19}, "with_1e20_defects_per_cm3": {"fall_at_300_K_percent": 58, "added_thermal_resistivity_at_300_K_m_K_per_kW": 3.0, "conductivity_at_300_K_with_part_of_the_scattering_W_per_m_K": {"the change of mass alone": 257, "the change of the bonds alone": 267}, "other_conductivities_W_per_m_K": {"across c, at 300 K": {"pure": 482, "with_defects": 196}, "along c, at 300 K": {"pure": 396, "with_defects": 182}, "at 200 K": {"pure": 973, "with_defects": 323}, "at 400 K": {"pure": 287, "with_defects": 141}, "at 600 K": {"pure": 165, "with_defects": 96.3}, "with boundaries that limit free paths to 20 nm, at 300 K": {"pure": 33.0, "with_defects": 25.3}, "with boundaries that limit free paths to 100 nm, at 300 K": {"pure": 98.2, "with_defects": 53.2}, "with boundaries that limit free paths to 1000 nm, at 300 K": {"pure": 251, "with_defects": 93.4}}, "below_which_half_of_the_heat_is_carried_by_relaxation_times_at_300_K": {"frequency_THz": {"pure": 5.1}, "free_path_nm": {"pure": 820}}, "mean_scattering_rates_of_phonons_at_300_K_per_ns": {"2 THz": {"by_the_defects": 0.31, "by_their_mass_alone": 0.13, "by_their_bonds_alone": 0.13, "in_the_pure_crystal": 1.8}, "3 THz": {"by_the_defects": 2.4, "by_their_mass_alone": 0.76, "by_their_bonds_alone": 0.7, "in_the_pure_crystal": 6.0}, "4 THz": {"by_the_defects": 21, "by_their_mass_alone": 3.2, "by_their_bonds_alone": 2.4, "in_the_pure_crystal": 5.9}, "6 THz": {"by_the_defects": 170, "by_their_mass_alone": 47, "by_their_bonds_alone": 24, "in_the_pure_crystal": 20}, "8 THz": {"by_the_defects": 72, "by_their_mass_alone": 120, "by_their_bonds_alone": 140, "in_the_pure_crystal": 30}, "12 THz": {"by_the_defects": 110, "by_their_mass_alone": 52, "by_their_bonds_alone": 98, "in_the_pure_crystal": 91}}}, "lowest_resonance": {"frequency_THz": 5.2}, "the_guest's_neighbours": [{"to": "3 C", "distance_Å": 2.0, "stretching_constant_eV_per_Å2": 4.2}, {"to": "1 C", "distance_Å": 2.01, "stretching_constant_eV_per_Å2": 3.7}], "Si's_neighbours_in_the_pure_crystal": [{"to": "4 C", "distance_Å": 1.88, "stretching_constant_eV_per_Å2": 10.5}], "principal_stiffnesses_against_moving_that_atom_alone_eV_per_Å2": {"Cu": [9.8, 10.4, 10.4], "Si in the pure crystal": [26.4, 27.1, 27.1]}}, "PBEsol": {"mean_conductivity_at_300_K_W_per_m_K": {"pure": 415, "1e17 per cm³": 412, "1e18 per cm³": 392, "1e19 per cm³": 316, "1e20 per cm³": 178, "1e21 per cm³": 71.4}, "defects_per_cm3_that_lower_it_by": {"a tenth": 2.3e+18, "half": 6.3e+19}, "with_1e20_defects_per_cm3": {"fall_at_300_K_percent": 57, "added_thermal_resistivity_at_300_K_m_K_per_kW": 3.2, "conductivity_at_300_K_with_part_of_the_scattering_W_per_m_K": {"the change of mass alone": 237, "the change of the bonds alone": 259}, "other_conductivities_W_per_m_K": {"across c, at 300 K": {"pure": 440, "with_defects": 182}, "along c, at 300 K": {"pure": 363, "with_defects": 171}, "at 200 K": {"pure": 888, "with_defects": 301}, "at 400 K": {"pure": 262, "with_defects": 130}, "at 600 K": {"pure": 151, "with_defects": 88.6}, "with boundaries that limit free paths to 20 nm, at 300 K": {"pure": 31.6, "with_defects": 24.3}, "with boundaries that limit free paths to 100 nm, at 300 K": {"pure": 92.0, "with_defects": 51.0}, "with boundaries that limit free paths to 1000 nm, at 300 K": {"pure": 230, "with_defects": 89.6}}, "below_which_half_of_the_heat_is_carried_by_relaxation_times_at_300_K": {"frequency_THz": {"pure": 4.9}, "free_path_nm": {"pure": 850}}, "mean_scattering_rates_of_phonons_at_300_K_per_ns": {"2 THz": {"by_the_defects": 0.35, "by_their_mass_alone": 0.15, "by_their_bonds_alone": 0.14, "in_the_pure_crystal": 2.2}, "3 THz": {"by_the_defects": 2.8, "by_their_mass_alone": 0.91, "by_their_bonds_alone": 0.71, "in_the_pure_crystal": 6.0}, "4 THz": {"by_the_defects": 28, "by_their_mass_alone": 4.0, "by_their_bonds_alone": 2.4, "in_the_pure_crystal": 5.8}, "6 THz": {"by_the_defects": 130, "by_their_mass_alone": 66, "by_their_bonds_alone": 26, "in_the_pure_crystal": 23}, "8 THz": {"by_the_defects": 78, "by_their_mass_alone": 93, "by_their_bonds_alone": 120, "in_the_pure_crystal": 35}, "12 THz": {"by_the_defects": 100, "by_their_mass_alone": 46, "by_their_bonds_alone": 89, "in_the_pure_crystal": 100}}}, "lowest_resonance": {"frequency_THz": 5.0}, "the_guest's_neighbours": [{"to": "3 C", "distance_Å": 1.99, "stretching_constant_eV_per_Å2": 5.1}, {"to": "1 C", "distance_Å": 2.0, "stretching_constant_eV_per_Å2": 4.8}], "Si's_neighbours_in_the_pure_crystal": [{"to": "4 C", "distance_Å": 1.89, "stretching_constant_eV_per_Å2": 10.1}], "principal_stiffnesses_against_moving_that_atom_alone_eV_per_Å2": {"Cu": [10.5, 10.9, 10.9], "Si in the pure crystal": [24.6, 25.3, 25.3]}}}, "agreement": "At 300 K, 1e20 of these defects per cm³ lower the mean conductivity by 55% in r²SCAN, 58% in HSE06 and 57% in PBEsol. So the methods agree closely on the added resistivity, whose largest value is 1.08 times the smallest. Beside that of the Si that it replaces, the guest's mean stiffness is 60% lower in r²SCAN, 62% lower in HSE06 and 57% lower in PBEsol. In every method the changes of mass and of the bonds scatter about equally. The lowest resonance is at 5.3 THz in r²SCAN, 5.2 THz in HSE06 and 5.0 THz in PBEsol.", "structure": {"host": {"cell_in_Å": {"r²SCAN": {"a": 3.076, "c": 10.071}, "HSE06": {"a": 3.069, "c": 10.048}, "PBEsol": {"a": 3.079, "c": 10.08}}, "sites_in_r²SCAN": [["Si", "2a", 0.0, 0.0, 0.0], ["Si", "2b", 0.3333, 0.6667, 0.25], ["C", "2a", 0.0, 0.0, 0.1874], ["C", "2b", 0.3333, 0.6667, 0.4381]], "starting_structure": "a calculated one from the Alexandria database"}, "the_guest's_place_in_r²SCAN_as_fractions_of_the_cell": [0.335, 0.667, 0.249], "nearby_atoms_in_r²SCAN_in_Å_from_the_guest_with_x_along_a_and_y_in_the_plane_of_a_and_b": [["Cu", 0.0, 0.0, 0.0], ["C", 0.0, -1.89, -0.66], ["C", -1.64, 0.94, -0.66], ["C", 1.63, 0.94, -0.67], ["C", 0.0, 0.0, 2.01], ["Si", -1.54, 2.67, 0.01], ["Si", 1.54, -2.67, 0.01], ["Si", 3.08, -0.01, 0.01], ["Si", 1.53, 0.88, -2.52], ["Si", 1.53, 2.67, 0.01], ["Si", -3.08, -0.01, 0.01], ["Si", -1.55, -2.67, 0.01], ["Si", 0.0, -1.78, -2.52], ["Si", 0.0, -1.79, 2.52], ["Si", -1.54, 0.88, -2.52], ["Si", -1.55, 0.89, 2.52], ["Si", 1.55, 0.89, 2.52]]}, "notes": {"on all the methods": ["These values are for this defect alone, spread at random, with no clusters or precipitates. The higher concentrations may be far more than the crystal can dissolve.", "Scattering by the defect's spin, or by its hopping between equivalent distortions, is left out.", "Spin–orbit coupling is left out.", "In r²SCAN, the added resistivity at 1e20 per cm³ changes by 2.7% without the finest mesh of wavevectors, by relaxation times, and by 1.4% if the second neighbours' own force constants come from the strain alone.", "In the small supercell, one k-point leaves a force of up to 0.18 eV/Å in r²SCAN on the structure that was relaxed with several. So the defect feels its periodic images strongly there, and the other methods' differences from r²SCAN are less sure.", "The pure crystal's own force constants and scattering rates were calculated once beforehand, in 392 core-hours, which the runs below leave out."]}, "run_times": ["r²SCAN relaxation in VASP, 2 runs (72 to 256 atoms): 1,090 to 6,232 s each on 32 vCPUs (AMD EPYC, Intel Xeon).", "r²SCAN relaxation in VASP (72 atoms): 577 s on 16 vCPUs (Intel Xeon).", "r²SCAN force constants in VASP, 2 runs (72 atoms): 569 to 2,476 s each on 16 vCPUs (AMD EPYC).", "the change in the force constants, and the supercell's stability, 4 runs: 2 to 3 s each on 4 vCPUs (AMD EPYC).", "r²SCAN force constants in VASP, 3 runs (256 atoms): 3,301 to 9,182 s each on 32 vCPUs (AMD EPYC, Intel Xeon).", "the T-matrix, and the Boltzmann equation in phono3py, 3 runs: 264 to 380 s each on 16 vCPUs (AMD EPYC, Intel Xeon).", "the scattering's phase shifts, for any resonances, 3 runs: 69 to 74 s each on 16 vCPUs (Intel Xeon).", "HSE06 relaxation in VASP (72 atoms): 682 s on 16 vCPUs (Intel Xeon).", "HSE06 single point, with the orbitals' phases, in VASP (72 atoms): 331 s on 16 vCPUs (Intel Xeon).", "HSE06 force constants in VASP, 2 runs (72 atoms): 1,021 to 2,172 s each on 16 vCPUs (AMD EPYC, Intel Xeon).", "PBEsol relaxation in VASP (72 atoms): 154 s on 16 vCPUs (AMD EPYC).", "PBEsol force constants in VASP (72 atoms): 630 s on 16 vCPUs (Intel Xeon)."]}